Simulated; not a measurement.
{"formula": "ZnS", "space_group": "P3m1", "property": "orbital make-up of the electronic states", "method": {"name": "r²SCAN, with Löwdin's projections of the states", "program": "our DFT code", "known_error": "In our tests on 61 crystals, our DFT code and VASP agreed within 0.05 eV on a centre and 1 point on a share nine times in ten, but another choice of orbitals often changes a share by 10 to 60% of itself, and typically moves a centre by 0.1 eV, or by 0.3 for an early metal's d and 0.7 for a metal's p."}, "notes": ["Our DFT code projects the states on free atoms' orbitals, made orthogonal by Löwdin's method, and our own script averages over energy, so counts and shares are approximate.", "A shell's centre is the mean energy of the middle 80% of its filled states, over all its element's atoms, and its marks are the means around their 10% and 90% points. Its count includes its share of the bonds, so a formally empty shell has one too.", "In our tests against measurement (in arXiv:1505.05245 and arXiv:2007.11150), r²SCAN put the d states of Zn and Cd 1.6 to 3.2 eV too high.", "Energies are from the valence-band top, and states are counted down to −17 eV. A shell may have gaps between its marks, so its centre is a mean and needn't be a level. Weight in a distant band can pull a mark far out, and the centre too.", "The shares of the highest filled and the lowest empty state are means over any states that are degenerate with them. Those within 0.3 eV can differ, since a flatter band nearby can outweigh that state.", "The remaining notes are on the crystal's structure and ground state.", "The gap in r²SCAN is typically 20 to 30% too narrow, by our tests."], "caution": "Some of these results are doubtful; see the notes after them.", "structure": {"cell": {"a": 3.81, "c": 56.066}, "sites": [["Zn", "1a", 0, 0, 0], ["Zn", "1a", 0, 0, 0.1112], ["Zn", "1a", 0, 0, 0.2223], ["Zn", "1a", 0, 0, 0.3335], ["Zn", "1a", 0, 0, 0.4446], ["Zn", "1a", 0, 0, 0.5558], ["Zn", "1a", 0, 0, 0.667], ["Zn", "1a", 0, 0, 0.8335], ["Zn", "1b", "1/3", "2/3", 0.0556], ["Zn", "1b", "1/3", "2/3", 0.2779], ["Zn", "1b", "1/3", "2/3", 0.5002], ["Zn", "1b", "1/3", "2/3", 0.7225], ["Zn", "1b", "1/3", "2/3", 0.889], ["Zn", "1c", "2/3", "1/3", 0.1667], ["Zn", "1c", "2/3", "1/3", 0.389], ["Zn", "1c", "2/3", "1/3", 0.6114], ["Zn", "1c", "2/3", "1/3", 0.778], ["Zn", "1c", "2/3", "1/3", 0.9445], ["S", "1a", 0, 0, 0.0416], ["S", "1a", 0, 0, 0.1528], ["S", "1a", 0, 0, 0.2639], ["S", "1a", 0, 0, 0.3751], ["S", "1a", 0, 0, 0.4862], ["S", "1a", 0, 0, 0.5974], ["S", "1a", 0, 0, 0.7086], ["S", "1a", 0, 0, 0.8751], ["S", "1b", "1/3", "2/3", 0.0973], ["S", "1b", "1/3", "2/3", 0.3196], ["S", "1b", "1/3", "2/3", 0.5419], ["S", "1b", "1/3", "2/3", 0.7641], ["S", "1b", "1/3", "2/3", 0.9306], ["S", "1c", "2/3", "1/3", 0.2084], ["S", "1c", "2/3", "1/3", 0.4307], ["S", "1c", "2/3", "1/3", 0.6531], ["S", "1c", "2/3", "1/3", 0.8196], ["S", "1c", "2/3", "1/3", 0.9861]], "relaxed_in": "r²SCAN", "starting_structure": "a calculated one from the Materials Project"}, "values": {"filled_shells": {"Zn 3d": {"electrons_per_atom": 10.0, "centre_eV": -6.13, "lower_mark_eV": -6.5, "upper_mark_eV": -5.2}, "S 3p": {"electrons_per_atom": 5.2, "centre_eV": -2.63, "lower_mark_eV": -5.8, "upper_mark_eV": -0.9}}, "shares_within_0.3_eV_of_the_valence_band_top_percent": {"S 3p": 88, "Zn 3d": 10, "the rest": 2}, "shares_within_0.3_eV_of_the_conduction_band_bottom_percent": {"S 3p": 5, "the rest": 95}, "shares_of_the_highest_filled_state_percent": {"S 3p": 89, "Zn 3d": 10, "the rest": 1}, "shares_of_the_lowest_empty_state_percent": {"the rest": 100}}, "ground_state": {"method": "r²SCAN", "program": "our DFT code", "energy_above_hull_meV_per_atom": 0, "magnetic_order": "none"}, "notes_on_the_results": {"notes": ["The rest of the states lies in shells that aren't named, such as most elements' outer s, or in no orbital, as between the atoms. At the conduction-band bottom it is so large that the named shells are a poor description. Most metals' empty p shells aren't projected on, so their neighbours' counts and shares take in part of that weight."]}, "run_times": {"this_property": ["Our DFT code, r²SCAN single point with density of states (36 atoms, 192 k-points, 867-point k-mesh for the density of states): 4.4 min on 16 vCPUs (AMD EPYC)."]}}